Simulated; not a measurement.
{"formula": "Ba4BiI5", "space_group": "Immm", "property": "band gap under pressure", "method": {"name": "r²SCAN+rVV10, from cells of slightly less and more volume with the shape and atoms relaxed, at 0 K", "program": "dft", "known_error": "In our tests of r²SCAN on nine mostly stiff crystals without moments, the gap's dE/d ln V was on average 1.0 eV from the measured one and its dE/dP 7 meV per GPa, though a soft crystal's error per GPa can be many times that."}, "notes": ["The slopes leave out spin–orbit coupling, which can change them.", "The remaining notes are on the crystal's structure and ground state.", "Without spin–orbit coupling, the gap in r²SCAN+rVV10 of a compound of Pb, Bi or Po can be far wider than the real one, as it is in PbTe and Bi₂Te₃.", "With spin–orbit coupling a gap in r²SCAN+rVV10 is usually too narrow, so it needn't be nearer the real one than the gap without."], "structure": {"cell": {"a": 5.192, "b": 9.325, "c": 19.942}, "sites": [["Ba", "4g", 0, 0.2546, 0], ["Ba", "4i", 0, 0, 0.3204], ["Bi", "2c", 0.5, 0.5, 0], ["I", "2b", 0, 0.5, 0.5], ["I", "8l", 0, 0.2423, 0.172]], "relaxed_in": "r²SCAN+rVV10", "starting_structure": "a calculated one from the Alexandria database"}, "values": {"gap_slope_with_pressure_meV_per_GPa": -88.6, "gap_slope_with_log_volume_eV": 1.7, "least_direct_gap_slope_with_log_volume_eV": 1.7, "hydrostatic_bulk_modulus_GPa": 19.2}, "ground_state": {"method": "r²SCAN+rVV10", "program": "dft", "energy_above_hull_meV_per_atom": 35, "band_gap_eV": 1.46, "band_gap_with_spin_orbit_eV": 1.04, "magnetic_order": "none"}, "notes_on_the_results": {"notes": ["With 2% less and more volume (steps of 0.02 in ln V), and the shape and atoms relaxed, the pressure changes by +0.41 and −0.36 GPa, which is a bulk modulus of 19.2 GPa. Each 1% of volume changes a by 0.29%, b by 0.42% and c by 0.29%.", "The r²SCAN+rVV10 gap changes by −34 meV when squeezed and by +34 meV when stretched, so dE/d ln V is 1.70 eV and dE/dP is −88.6 meV per GPa.", "The gap stays direct, so the least direct gap has nearly the same slope.", "The remaining notes are on the crystal's structure and ground state.", "The crystal's relaxation began in space group C2/m with 10 atoms in the primitive cell, and ended within 0.03 Å of the higher symmetry of space group Immm."]}, "run_times": {"this_property": ["r²SCAN+rVV10 relaxation in a fixed cell, 7 runs (10 atoms, 80 k-points): from 13 s (1 step) to 34 s (4 steps) on 16 vCPUs (Intel Xeon), summing to 3.0 min.", "r²SCAN+rVV10 single point with band energies, 3 runs (10 atoms, 24 k-points, bands at 31 k-points): 12 to 14 s each on 16 vCPUs, summing to 40 s.", "Together these used 58 vCPU-minutes."]}}